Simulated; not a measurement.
{"material": "Re3Ge7", "space_group": "Cmcm (63)", "method": "Plane-wave PAW DFT in our DFT code, on a perfect, fully ordered crystal, which may really be disordered, or stable only at another pressure or temperature. The main method, r²SCAN, relaxed it at 0 K within its space group, and searched its primitive cell for a lower electronic or magnetic state. Its Fermi surface is in r²SCAN, PBEsol, LAK (the meta-GGA of Lebeda, Aschebrock and Kümmel), HSE06 and r²SCAN with spin–orbit coupling, all from that structure and any moments, with no further search. Spin–orbit coupling is left out unless it's named. The interpolated bands were cut into sheets at a row of energies, for a thermal mean at 295 K, and Chambers's formula was summed over the electrons' semiclassical orbits on them, without magnetic breakdown. Except in any section on phonons, the scattering isn't calculated. Every state is assumed to have either the same mean free path λ or the same relaxation time, whose size then cancels from the weak-field Hall coefficient.", "definitions": "The Hall tensor R is that of E = (R B) × J, and is negative for electrons. Its mean is a third of its trace. The Hall density is 1/|eR|, from that mean, and counts the carriers only for a single round pocket. ρλ is the resistivity times an equal path, and its mean is that of the mean conductivity. The Hall mobility is the size of the mean R over the mean resistivity, so in an anisotropic metal it mixes directions. It's left out where the anisotropy is extreme, or puts it above the mobility for every choice of axes. The ballistic conductance is per area of the named plane. x lies along a, y in the plane of a and b, and z at right angles to both.", "tests": "Our tests, as shares of a Hall tensor's largest component (or of 0.5e-10 m³/C, if that is more), for assumed scattering: in the main method, finer meshes and sheets moved about 4,000 metals' tensors at 0 K by a median 0.3%, about one in 100 by over 10%, and the worst by 56%. Our own sum over the triangles stands in for the orbits where the usual sheets failed, where ρλ differs over tenfold between directions, or where the tensors at 0 and 295 K lie very far apart. In PBEsol, VASP with BoltzTraP2 repeated 131 cells of up to 8 atoms within a median 2.5% for equal paths and 5% for equal times, though a tenth were over about 20% off, and the worst 73%. The finer settings moved the mean transverse magnetoresistance at 100 T nm by a median 0.3% of itself and up to 20%, where it's over 0.001%. HSE06's k-mesh is twice as coarse as the others', and neither it nor the phonons' meshes were tested.", "lab_check": "Our Hall coefficients missed their lab check, which was fixed beforehand for equal paths. In 15 nonmagnetic compounds at room temperature, two of them silicides and none an aluminide, the main method's differed from the measured ones by a median 59%, with one sign wrong, and 5 of 14 elements' signs were wrong too. For equal times the compounds' differed by 57%, with no sign wrong. With the phonons' own scattering they differed by 39%, with no sign wrong, in the 14 that gave a value. Most of the measurements are of films or were read off figures, and three doubtful ones were left out. Other studies of three of our worst misses, which we looked for only afterwards, differ from those used by up to tenfold and lie nearer to ours, so these figures may overstate our errors up to twofold.", "doubts": ["Some of these results are doubtful; see the notes after them."], "with_the_phonons'_scattering": "Its phonons weren't calculated, so its stability is unchecked too.", "Hall_coefficient_at_295_K_for_assumed_scattering_1e-10_m3_C": {"r²SCAN": {"equal_mean_free_paths": {"field along a": -39.5, "field along b": -5.71, "field along c": -2.66, "mean": -16.0}, "equal_relaxation_times": {"field along a": -40.4, "field along b": -11.1, "field along c": -6.7, "mean": -19.4}}, "PBEsol": {"equal_mean_free_paths": {"field along a": -28.9, "field along b": -7.67, "field along c": -4.66, "mean": -13.7}, "equal_relaxation_times": {"field along a": -29.9, "field along b": -10.4, "field along c": -6.67, "mean": -15.7}}, "LAK": {"equal_mean_free_paths": {"field along a": -68.2, "field along b": -6.82, "field along c": -3.26, "mean": -26.1}, "equal_relaxation_times": {"field along a": -62.6, "field along b": -13.0, "field along c": -5.95, "mean": -27.2}}, "HSE06": {"equal_mean_free_paths": {"field along a": -39.7, "field along b": 1.05, "field along c": 1.38, "mean": -12.4}, "equal_relaxation_times": {"field along a": -55.2, "field along b": -10.4, "field along c": -3.8, "mean": -23.1}}, "r²SCAN with spin–orbit coupling": {"equal_mean_free_paths": {"field along a": -50.2, "field along b": -7.79, "field along c": -4.4, "mean": -20.8}, "equal_relaxation_times": {"field along a": -52.7, "field along b": -14.2, "field along c": -6.3, "mean": -24.4}}}, "its_mean_for_equal_paths": {"sign": "All 5 methods with a value have it negative, though they share that assumption.", "range_across_methods_1e-10_m3_C": 13.7, "as_percent_of_their_mean_size": 77.0}, "from_that_mean": {"r²SCAN": {"sign": "as of electrons", "Hall_density_1e22_per_cm3": 0.391, "Hall_density_per_atom": 0.0631, "Hall_mobility_for_each_nm_of_path_cm2_V_s": 2.14}, "PBEsol": {"sign": "as of electrons", "Hall_density_1e22_per_cm3": 0.454, "Hall_density_per_atom": 0.0733, "Hall_mobility_for_each_nm_of_path_cm2_V_s": 2.08}, "LAK": {"sign": "as of electrons", "Hall_density_1e22_per_cm3": 0.239, "Hall_density_per_atom": 0.0386, "Hall_mobility_for_each_nm_of_path_cm2_V_s": 3.32}, "HSE06": {"sign": "as of electrons", "Hall_density_1e22_per_cm3": 0.502, "Hall_density_per_atom": 0.081, "Hall_mobility_for_each_nm_of_path_cm2_V_s": 1.47}, "r²SCAN with spin–orbit coupling": {"sign": "as of electrons", "Hall_density_1e22_per_cm3": 0.3, "Hall_density_per_atom": 0.0484, "Hall_mobility_for_each_nm_of_path_cm2_V_s": 2.76}}, "by_band_in_r²SCAN_for_equal_paths": {"about": "The bands near the Fermi level, upwards in energy, but for those with next to no part. Two that a screw axis sticks together on a face of the zone count as one.", "bands": [{"percent_of_the_conductivity": 97.2, "part_of_the_mean_Hall_coefficient_1e-10_m3_C": -5.38}, {"percent_of_the_conductivity": 2.8, "part_of_the_mean_Hall_coefficient_1e-10_m3_C": -10.6}]}, "magnetoresistance": {"about": "The rise of the resistivity in a field, in % and to no finer than 0.001, for equal paths. It depends only on the field times the path. A mean is over fields and currents along x, y and z. These values have no lab check.", "transverse_mean": {"r²SCAN": {"100 T nm": 1.2, "1000 T nm": 70.0}, "PBEsol": {"100 T nm": 1.2, "1000 T nm": 65.0}, "LAK": {"100 T nm": 1.3, "1000 T nm": 77.0}, "HSE06": {"100 T nm": 1.0, "1000 T nm": 72.0}, "r²SCAN with spin–orbit coupling": {"100 T nm": 3.2, "1000 T nm": 170.0}}, "longitudinal_mean": {"r²SCAN": {"100 T nm": 0.095, "1000 T nm": 2.4}, "PBEsol": {"100 T nm": 0.11, "1000 T nm": 2.7}, "LAK": {"100 T nm": 0.09, "1000 T nm": 2.3}, "HSE06": {"100 T nm": 0.1, "1000 T nm": 2.6}, "r²SCAN with spin–orbit coupling": {"100 T nm": 0.14, "1000 T nm": 2.5}}, "in_r²SCAN_at_100_T_nm": {"field along x": {"current along x": 0.026, "current along y": 0.78, "current along z": 1.0}, "field along y": {"current along x": 0.14, "current along y": 0.095, "current along z": 2.8}, "field along z": {"current along x": 0.13, "current along y": 2.3, "current along z": 0.16}}}, "Fermi_surface": {"r²SCAN": {"rho_lambda_1e-16_ohm_m2": {"along a": 38.0, "along b": 137.0, "along c": 154.0, "mean": 74.7}, "mean_speed_1e5_m_s": 2.8, "ballistic_conductance_1e15_S_m2": {"(001)": 0.0697, "(100)": 0.159, "(010)": 0.0713, "(110)": 0.15, "(101)": 0.158, "(011)": 0.0707, "(111)": 0.149}}, "PBEsol": {"rho_lambda_1e-16_ohm_m2": {"along a": 39.6, "along b": 93.3, "along c": 107.0, "mean": 66.2}, "mean_speed_1e5_m_s": 2.62, "ballistic_conductance_1e15_S_m2": {"(001)": 0.0887, "(100)": 0.162, "(010)": 0.0929, "(110)": 0.153, "(101)": 0.161, "(011)": 0.0919, "(111)": 0.152}}, "LAK": {"rho_lambda_1e-16_ohm_m2": {"along a": 36.5, "along b": 175.0, "along c": 198.0, "mean": 78.6}, "mean_speed_1e5_m_s": 2.87, "ballistic_conductance_1e15_S_m2": {"(001)": 0.0594, "(100)": 0.159, "(010)": 0.0613, "(110)": 0.15, "(101)": 0.158, "(011)": 0.0607, "(111)": 0.149}}, "HSE06": {"rho_lambda_1e-16_ohm_m2": {"along a": 35.8, "along b": 228.0, "along c": 322.0, "mean": 84.7}, "mean_speed_1e5_m_s": 3.42, "ballistic_conductance_1e15_S_m2": {"(001)": 0.045, "(100)": 0.156, "(010)": 0.0512, "(110)": 0.147, "(101)": 0.155, "(011)": 0.0502, "(111)": 0.146}}, "r²SCAN with spin–orbit coupling": {"rho_lambda_1e-16_ohm_m2": {"along a": 37.1, "along b": 138.0, "along c": 180.0, "mean": 75.5}, "mean_speed_1e5_m_s": 2.46, "ballistic_conductance_1e15_S_m2": {"(001)": 0.0628, "(100)": 0.16, "(010)": 0.0718, "(110)": 0.151, "(101)": 0.159, "(011)": 0.0697, "(111)": 0.15}}}, "at_0_K": {"Hall_coefficient_1e-10_m3_C": {"r²SCAN": {"equal_mean_free_paths": {"field along a": -39.5, "field along b": -5.38, "field along c": -1.97, "mean": -15.6}, "equal_relaxation_times": {"field along a": -32.0, "field along b": -9.7, "field along c": -6.09, "mean": -15.9}}, "PBEsol": {"equal_mean_free_paths": {"field along a": -25.5, "field along b": -6.12, "field along c": -1.96, "mean": -11.2}, "equal_relaxation_times": {"field along a": -25.6, "field along b": -9.04, "field along c": -6.03, "mean": -13.6}}, "LAK": {"equal_mean_free_paths": {"field along a": -74.9, "field along b": -7.41, "field along c": -3.31, "mean": -28.5}, "equal_relaxation_times": {"field along a": -50.0, "field along b": -11.9, "field along c": -5.27, "mean": -22.4}}, "HSE06": {"equal_mean_free_paths": {"field along a": -39.1, "field along b": 1.33, "field along c": 1.53, "mean": -12.1}, "equal_relaxation_times": {"field along a": -55.4, "field along b": -10.7, "field along c": -3.99, "mean": -23.3}}, "r²SCAN with spin–orbit coupling": {"equal_mean_free_paths": {"field along a": -34.7, "field along b": -4.0, "field along c": -1.04, "mean": -13.2}, "equal_relaxation_times": {"field along a": -37.0, "field along b": -12.4, "field along c": -5.37, "mean": -18.3}}}, "largest_change_of_a_component_with_finer_meshes_and_sheets_in_r²SCAN": {"equal_mean_free_paths": {"1e-10_m3_C": 0.27, "percent_of_the_largest_component": 0.7}, "equal_relaxation_times": {"1e-10_m3_C": 0.17, "percent_of_the_largest_component": 0.5}}}, "copper_calculated_likewise": {"Hall_coefficient_at_295_K_1e-10_m3_C": {"with_the_phonons'_scattering": {"r²SCAN": -0.399, "PBEsol": -0.389, "RPBE": -0.477}, "equal_mean_free_paths": {"r²SCAN": -0.357, "PBEsol": -0.358, "LAK": -0.35, "HSE06": -0.375}, "equal_relaxation_times": {"r²SCAN": -0.452, "PBEsol": -0.453, "LAK": -0.444, "HSE06": -0.472}}, "transverse_magnetoresistance_at_100_T_nm_percent": {"r²SCAN": 0.027, "PBEsol": 0.027, "LAK": 0.027, "HSE06": 0.028}}, "structure_in_r²SCAN": {"conventional_cell": {"lengths_A": [3.2511, 9.0217, 22.0023], "angles_deg": [90.0, 90.0, 90.0]}, "primitive_vectors_A": [[1.6256, -4.5108, 0.0], [1.6256, 4.5108, 0.0], [0.0, 0.0, 22.0023]], "fractional_sites": [["Re", 0.9825, 0.0175, 0.25], ["Re", 0.0175, 0.9825, 0.75], ["Re", 0.5736, 0.4264, 0.5594], ["Re", 0.4264, 0.5736, 0.0594], ["Re", 0.5736, 0.4264, 0.9406], ["Re", 0.4264, 0.5736, 0.4406], ["Ge", 0.2658, 0.7342, 0.25], ["Ge", 0.7342, 0.2658, 0.75], ["Ge", 0.8546, 0.1454, 0.5313], ["Ge", 0.1454, 0.8546, 0.0313], ["Ge", 0.8546, 0.1454, 0.9687], ["Ge", 0.1454, 0.8546, 0.4687], ["Ge", 0.8253, 0.1747, 0.1364], ["Ge", 0.1747, 0.8253, 0.6364], ["Ge", 0.8253, 0.1747, 0.3636], ["Ge", 0.1747, 0.8253, 0.8636], ["Ge", 0.56, 0.44, 0.1622], ["Ge", 0.44, 0.56, 0.6622], ["Ge", 0.56, 0.44, 0.3378], ["Ge", 0.44, 0.56, 0.8378]]}, "notes_on_the_results": {"doubts": ["In HSE06 the program warned of a possible lower state, with a gap or unpaired spins, though true metals can get that warning too. None was searched for.", "In r²SCAN its ρλ differs 4-fold between directions, so a polycrystal's Hall coefficient can lie far from this mean."]}, "run_times": ["r²SCAN relaxation of the crystal, with a search for lower electronic states, in our DFT code (20 atoms): 246 s on 32 vCPUs (AMD EPYC).", "r²SCAN Fermi sheets at 295 K, with their orbits in a magnetic field, in our DFT code (20 atoms): 218 s on 16 vCPUs (Intel Xeon).", "r²SCAN Fermi sheets at 0 K, with their orbits in a magnetic field, in our DFT code, 2 runs (20 atoms): 91 to 141 s each on 16 vCPUs (AMD EPYC, AMD EPYC 9755).", "PBEsol Fermi sheets at 295 K, with their orbits in a magnetic field, in our DFT code (20 atoms): 263 s on 16 vCPUs (Intel Xeon).", "PBEsol Fermi sheets at 0 K, with their orbits in a magnetic field, in our DFT code (20 atoms): 90 s on 16 vCPUs (Intel Xeon).", "LAK Fermi sheets at 295 K, with their orbits in a magnetic field, in our DFT code (20 atoms): 96 s on 16 vCPUs (AMD EPYC).", "LAK Fermi sheets at 0 K, with their orbits in a magnetic field, in our DFT code (20 atoms): 167 s on 16 vCPUs (AMD EPYC 9755).", "HSE06 Fermi sheets at 295 K, with their orbits in a magnetic field, in our DFT code (20 atoms): 456 s on 16 vCPUs (Intel Xeon).", "HSE06 Fermi sheets at 0 K, with their orbits in a magnetic field, in our DFT code (20 atoms): 243 s on 16 vCPUs (AMD EPYC).", "r²SCAN with spin–orbit coupling Fermi sheets at 295 K, with their orbits in a magnetic field, in our DFT code (20 atoms): 380 s on 16 vCPUs (AMD EPYC).", "r²SCAN with spin–orbit coupling Fermi sheets at 0 K, with their orbits in a magnetic field, in our DFT code (20 atoms): 405 s on 16 vCPUs (AMD EPYC)."]}